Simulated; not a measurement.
{"formula": "Cd4TeSe3", "space_group": "R3m", "property": "shifts of the vibrations at Γ with pressure", "method": {"name": "harmonic modes at Γ, from force constants by displacements in r²SCAN+rVV10, in cells with 2% less and more volume, with the shape and atoms relaxed", "program": "The DFT code, with our own scripts for the modes and their slopes", "known_error": "In our tests on 14 insulators without moments, half of 62 measured slopes, all under 10 cm⁻¹ per GPa, were met within 0.4, and nine in ten within 1.1."}, "notes": ["A Grüneisen parameter is −d ln ν/d ln V, and a slope is that times the frequency over the bulk modulus, both at zero pressure and 0 K.", "Under 50 cm⁻¹ neither a Grüneisen parameter nor a slope counts as a value, since a small error in the forces can change them much.", "In our tests, two codes' Grüneisen parameters differed by up to 0.15 for lines above 170 cm⁻¹, and mostly by up to 0.4 for those from 90 to 150, and none under 90 was compared. For a line near 90 cm⁻¹ that pressure softens fast, they were −5.9 and −4.4.", "Polar modes are taken at their transverse frequencies.", "The values leave out spin–orbit coupling.", "The remaining notes are on the crystal's structure and ground state.", "The ground state's two gaps alone don't show whether spin–orbit coupling has inverted the bands.", "With spin–orbit coupling a gap in r²SCAN+rVV10 is usually too narrow, unless the bands are inverted, so it needn't be nearer the real one than the gap without."], "caution": "The crystal's structure or ground state is in some doubt; see the notes after the results.", "structure": {"cell": {"a": 4.388, "c": 42.991}, "sites": [["Cd", "3a", 0, 0, 0], ["Cd", "3a", 0, 0, 0.2419], ["Cd", "3a", 0, 0, 0.4943], ["Cd", "3a", 0, 0, 0.747], ["Te", "3a", 0, 0, 0.3074], ["Se", "3a", 0, 0, 0.0612], ["Se", "3a", 0, 0, 0.5559], ["Se", "3a", 0, 0, 0.8085]], "relaxed_in": "r²SCAN+rVV10", "starting_structure": "a calculated one from the Alexandria database"}, "values": {"highest_mode_slope_cm-1_per_GPa": 5.1, "highest_mode_gruneisen_parameter": 1.3, "least_gruneisen_parameter_of_modes_from_50_cm-1": 0.6, "modes": [{"frequency_cm-1": 23, "symmetry": "E", "allowed_in": "Raman and infrared", "gruneisen_parameter": null, "slope_cm-1_per_GPa": null, "kinetic_energy_and_motion": "Cd 56%, Te 28%, Se 16%"}, {"frequency_cm-1": 27, "symmetry": "E", "allowed_in": "Raman and infrared", "gruneisen_parameter": null, "slope_cm-1_per_GPa": null, "kinetic_energy_and_motion": "Cd 62%, Se 33%"}, {"frequency_cm-1": 31, "symmetry": "E", "allowed_in": "Raman and infrared", "gruneisen_parameter": null, "slope_cm-1_per_GPa": null, "kinetic_energy_and_motion": "Cd 65%, Se 33%"}, {"frequency_cm-1": 78, "symmetry": "A1", "allowed_in": "Raman and infrared", "gruneisen_parameter": 0.9, "slope_cm-1_per_GPa": 1.4, "kinetic_energy_and_motion": "Cd 58%, Te 23%, Se 18%"}, {"frequency_cm-1": 83, "symmetry": "A1", "allowed_in": "Raman and infrared", "gruneisen_parameter": 1.1, "slope_cm-1_per_GPa": 1.7, "kinetic_energy_and_motion": "Cd 66%, Se 33%"}, {"frequency_cm-1": 120, "symmetry": "A1", "allowed_in": "Raman and infrared", "gruneisen_parameter": 0.6, "slope_cm-1_per_GPa": 1.4, "kinetic_energy_and_motion": "Cd 81%, Se 16%"}, {"frequency_cm-1": 153, "symmetry": "E", "allowed_in": "Raman and infrared", "gruneisen_parameter": 1.4, "slope_cm-1_per_GPa": 4.3, "kinetic_energy_and_motion": "Cd 51%, Te 48%; stretches Cd–Te"}, {"frequency_cm-1": 154, "symmetry": "A1", "allowed_in": "Raman and infrared", "gruneisen_parameter": 1.7, "slope_cm-1_per_GPa": 5.2, "kinetic_energy_and_motion": "Te 47%, Cd 42%; stretches Cd–Te"}, {"frequency_cm-1": 162, "symmetry": "E", "allowed_in": "Raman and infrared", "gruneisen_parameter": 2.0, "slope_cm-1_per_GPa": 6.4, "kinetic_energy_and_motion": "Se 59%, Cd 40%; stretches Cd–Se"}, {"frequency_cm-1": 165, "symmetry": "E", "allowed_in": "Raman and infrared", "gruneisen_parameter": 2.0, "slope_cm-1_per_GPa": 6.7, "kinetic_energy_and_motion": "Se 63%, Cd 37%; stretches Cd–Se"}, {"frequency_cm-1": 168, "symmetry": "E", "allowed_in": "Raman and infrared", "gruneisen_parameter": 2.1, "slope_cm-1_per_GPa": 6.9, "kinetic_energy_and_motion": "Se 65%, Cd 35%; stretches Cd–Se"}, {"frequency_cm-1": 175, "symmetry": "A1", "allowed_in": "Raman and infrared", "gruneisen_parameter": 1.54, "slope_cm-1_per_GPa": 5.3, "kinetic_energy_and_motion": "Se 58%, Cd 33%; stretches Cd–Se"}, {"frequency_cm-1": 191, "symmetry": "A1", "allowed_in": "Raman and infrared", "gruneisen_parameter": 1.37, "slope_cm-1_per_GPa": 5.2, "kinetic_energy_and_motion": "Se 71%, Cd 28%; stretches Cd–Se"}, {"frequency_cm-1": 197, "symmetry": "A1", "allowed_in": "Raman and infrared", "gruneisen_parameter": 1.3, "slope_cm-1_per_GPa": 5.1, "kinetic_energy_and_motion": "Se 64%, Cd 36%; stretches Cd–Se"}], "bulk_modulus_GPa": 51, "percent_change_of_axes_for_1_percent_of_volume": {"a": 0.34, "c": 0.32}}, "ground_state": {"method": "r²SCAN+rVV10", "program": "dft", "energy_above_hull_meV_per_atom": 14, "magnetic_order": "none"}, "notes_on_the_results": {"notes": ["A separate calculation of its harmonic spectrum, by frozen waves, found no imaginary mode at its own wavevectors.", "The remaining notes are on the crystal's structure and ground state.", "Another structure of this formula, one from the Materials Project in space group Pmm2, lies 6 meV per atom below the crystal.", "In r²SCAN+rVV10, a gap as narrow as this crystal's is often half the real one, or less."]}, "run_times": {"this_property": ["r²SCAN+rVV10 relaxation in a fixed cell, 5 runs (8 atoms, 196 k-points): from 8 s (3 steps) to 16 s (4 steps) on 16 vCPUs (AMD EPYC), summing to 57 s.", "r²SCAN+rVV10 finite-difference Γ-point phonons with their ground state, 4 runs (8 atoms): from 91 s (196 k-points) to 4.4 min (784 k-points) on 16 vCPUs (AMD EPYC), summing to 14 min.", "Together these used 4.0 vCPU-hours."]}}